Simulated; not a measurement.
{"formula": "LaTaS4", "space_group": "I4_1/amd", "property": "band gap under pressure", "method": {"name": "r²SCAN+rVV10, from cells of slightly less and more volume with the shape and atoms relaxed, at 0 K", "program": "dft", "known_error": "In our tests of r²SCAN on nine mostly stiff crystals without moments, the gap's dE/d ln V was on average 1.0 eV from the measured one and its dE/dP 7 meV per GPa, though a soft crystal's error per GPa can be many times that."}, "notes": ["The slopes leave out spin–orbit coupling, which can change them.", "The remaining notes are on the crystal's structure and ground state.", "The gap in r²SCAN+rVV10 is typically 20 to 30% too narrow, by our tests."], "caution": "Some of these results are doubtful; see the notes after them.", "values": {"gap_slope_with_pressure_meV_per_GPa": -17.3, "gap_slope_with_log_volume_eV": 0.96, "least_direct_gap_slope_with_log_volume_eV": 1.18, "hydrostatic_bulk_modulus_GPa": 55.1}, "structure": {"origin_choice": 2, "cell": {"a": 9.308, "c": 7.774}, "sites": [["La", "4a", 0, 0.75, 0.125], ["Ta", "4b", 0, 0.25, 0.375], ["S", "16h", 0, 0.0616, 0.1924]], "relaxed_in": "r²SCAN+rVV10", "starting_structure": "a calculated one from the Alexandria database"}, "ground_state": {"method": "r²SCAN+rVV10", "program": "dft", "energy_above_hull_meV_per_atom": 68, "band_gap_eV": 1.94, "band_gap_with_spin_orbit_eV": 1.95, "magnetic_order": "none"}, "notes_on_the_results": {"notes": ["With 2% less and more volume (steps of 0.02 in ln V), and the shape and atoms relaxed, the pressure changes by +1.17 and −1.04 GPa, which is a bulk modulus of 55.1 GPa. Each 1% of volume changes a by 0.41% and c by 0.19%.", "The r²SCAN+rVV10 gap changes by −19 meV when squeezed and by +19 meV when stretched, so dE/d ln V is 0.96 eV and dE/dP is −17.3 meV per GPa.", "The least direct gap changes by −24 meV when squeezed and by +23 meV when stretched, so its dE/d ln V is 1.18 eV and its dE/dP is −21.3 meV per GPa.", "A slope of under 1 eV in the volume is within the method's error, so even its sign is unsure."]}, "run_times": {"this_property": ["r²SCAN+rVV10 relaxation in a fixed cell, 5 runs (12 atoms, 5×5×5 k-mesh): from 5 s (1 step) to 13 s (4 steps) on 16 vCPUs (AMD EPYC), summing to 42 s.", "r²SCAN+rVV10 single point with band energies, 3 runs (12 atoms, 3×3×3 k-mesh): from 8 s (bands at 15 k-points) to 11 s (bands at 33 k-points) on 4 vCPUs (AMD EPYC), summing to 29 s.", "Together these used 13 vCPU-minutes."]}}